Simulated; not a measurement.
{"formula": "Na4BaBr6", "space_group": "Cmcm", "property": "relaxed structure and formation energy", "method": {"name": "r²SCAN+rVV10", "program": "dft"}, "notes": ["A learned potential took the relaxation's first steps, and DFT finished it. No distortion of lower symmetry was looked for, except any that an order of spins or orbitals brings, so the crystal may be unstable against one.", "The hull is built from a list of measured and predicted phases of these elements, in the same method. Most of those were relaxed by a learned potential and then loosely by DFT, which in a few left the potential's cell as it was.", "A label such as Na1 counts that element's sites, in the structure's order.", "The formation energy is relative to bcc Na, bcc Ba and solid Br₂.", "Our list of phases has no other structure of this formula, so none was compared.", "The gap of a halide in r²SCAN+rVV10 is typically 25 to 35% too narrow, by our tests."], "structure": {"cell": {"a": 4.317, "b": 13.681, "c": 21.107}, "sites": [["Na", "8f", 0, 0.0936, 0.1233], ["Na", "8f", 0, 0.3606, 0.0383], ["Ba", "4c", 0, 0.8392, 0.25], ["Br", "4a", 0, 0, 0], ["Br", "4c", 0, 0.1675, 0.25], ["Br", "8f", 0, 0.2686, 0.5885], ["Br", "8f", 0, 0.4534, 0.1603]], "relaxed_in": "r²SCAN+rVV10", "before_relaxation": {"source": "a calculated one from the Alexandria database", "space_group": "Cmcm", "cell": {"a": 4.404, "b": 14.113, "c": 21.538}, "sites": [["Na", "8f", 0, 0.096, 0.1233], ["Na", "8f", 0, 0.3607, 0.0388], ["Ba", "4c", 0, 0.8401, 0.25], ["Br", "4a", 0, 0, 0], ["Br", "4c", 0, 0.1737, 0.25], ["Br", "8f", 0, 0.2695, 0.5872], ["Br", "8f", 0, 0.4525, 0.1613]]}}, "values": {"formation_energy_eV_per_atom": -1.986, "energy_above_hull_meV_per_atom": 20, "cohesive_energy_eV_per_atom": 3.41, "band_gap_eV": 4.76, "gap_is_direct": false, "least_direct_gap_eV": 4.88, "density_g_per_cm3": 3.78, "volume_Å3_per_atom": 28.33, "magnetic_order": "none", "dimensions_of_bonding": 3, "is_polar": false, "nearest_neighbours_Å": {"Na–Br": 2.86, "Ba–Br": 3.19}, "neighbours": {"Na1 and Na2": "6 Br at 2.86 to 2.99 Å [NaBr₆ octahedron, angles 87 to 94°]", "Ba": "8 Br (2 at 3.19, 4 at 3.27 and 2 at 3.71 Å)", "Br1": "6 Na (2 at 2.90 and 4 at 2.99 Å)", "Br2": "2 Na at 2.86 Å (139° apart) and 2 Ba at 3.19 Å", "Br3": "5 Na (3 at 2.96 and 2 at 2.98 Å) and 1 Ba at 3.71 Å", "Br4": "3 Na (1 at 2.87 and 2 at 2.99 Å) and 2 Ba at 3.27 Å"}, "lowest_mixture_of_other_formulas": [{"formula": "NaBr", "space_group": "Fm-3m", "share_of_atoms": 0.727, "formation_energy_eV_per_atom": -1.8, "structure_is_from": "the Materials Project"}, {"formula": "BaBr2", "space_group": "Pnma", "share_of_atoms": 0.273, "formation_energy_eV_per_atom": -2.556, "structure_is_from": "the Materials Project"}], "energy_above_that_mixture_meV_per_atom": 20}, "notes_on_the_results": {"notes": ["Through its 6 Br, Na1 shares edges with 7 Na and 3 Ba, and corners with 4 Na (Na–Br–Na 139 to 180°) and 2 Ba. Through its 6 Br, Na2 shares edges with 10 Na and 2 Ba, and corners with 4 Na (Na–Br–Na 173 to 180°) and 1 Ba. Through its 8 Br, Ba shares faces with 2 Ba, edges with 10 Na, and corners with 6 Na.", "The relaxed crystal is itself among the listed phases, one from Alexandria.", "No moments survive from a start with parallel spins.", "The band gap is indirect, from Γ to the zone-boundary point k = (0, 1, 0). The least direct gap lies at the zone-boundary point k = (0, 1, 0). Here k is in the reciprocal axes of the conventional cell."], "on_the_method": {"known_error": "On compounds with a large volume per atom in our tests, it missed measured formation enthalpies by 0.06 eV per atom and volumes by 1.7% on average. Its competing phases and elements may have used any of our builds. Put on one zero, their energies agreed within 0.13 meV per atom in nine of ten, but about one magnetic run in fifty ended in another state."}}, "run_times": {"relaxation_and_ground_state": ["The learned potential PET-MAD, first guess at the structure, which DFT may not use (22 atoms): 17 s on 4 vCPUs (AMD EPYC).", "r²SCAN+rVV10 single point, 2 runs (22 atoms): 9 s (96 k-points) and 11 s (24 k-points, spin-polarised) on 16 vCPUs (AMD EPYC).", "r²SCAN+rVV10 relaxation (22 atoms, 24 k-points, 5 steps): 15 s on 16 vCPUs (Intel Xeon).", "r²SCAN+rVV10 single point with band energies, 2 runs (22 atoms, 24 k-points): 6 s (bands at 13 k-points) and 9 s (bands at 43 k-points) on 16 vCPUs (AMD EPYC).", "Together these used 14 vCPU-minutes."]}}